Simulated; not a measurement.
{"defect": "interstitial Zn", "place": "0.4 Å into the amorphous InGa₃Zn₂O₈ from interface 1, amorphous InGa₃Zn₂O₈ under amorphous HfO₂", "stack": "amorphous HfO₂ on amorphous InGa₃Zn₂O₈", "series": ["interstitial Zn in a stack of amorphous HfO₂ on amorphous InGa₃Zn₂O₈, by its depth at interface 1, amorphous InGa₃Zn₂O₈ under amorphous HfO₂"], "model": "The clean cell has 260 atoms and is 11.0 × 11.0 Å in the plane. It repeats 14 Å of amorphous InGa₃Zn₂O₈ and 12 Å of amorphous HfO₂, with no vacuum. The periodic stack has 14 Å of amorphous InGa₃Zn₂O₈ and 12 Å of amorphous HfO₂, with two abrupt interfaces and no hydrogen. Both glasses were melted and quenched together, with walls to keep their cations from mixing, on the learned potential NEP89, and then annealed on the learned potential PET-MAD, while a restraint kept the layers from polarising along the normal. This one was chosen from 8 that r²SCAN relaxed, by their energies, gaps, built-in fields and odd coordinations. It was quenched as InGaZnO₄, and Ga then replaced half of the In, evenly in depth and on the sites with fewer neighbours. r²SCAN aged it by keeping whichever of 601 local disturbances lowered it, and relaxed its atoms and its period at a fixed area. The glass rearranged on that replacement, with atoms moving by up to 2.3 Å, so a site may have other neighbours than in the InGaZnO₄ stack. It is one model of many possible local structures.", "method": "Plane-wave PAW DFT in our DFT code, with waves that fade out about a cutoff of 510 eV and end at 561, the one k-point (¼, ¼, ¼) and 0.01 eV of Gaussian smearing. The meta-GGA r²SCAN and the screened hybrid HSE06 each relaxed all the atoms, at a fixed lattice. The learned potential PET-MAD, which knows no charge, relaxed 84 starts near this site and proposed 28 forms. Rough neutral single points, and then the relaxed states' orbitals, suggested which charges could be stable with the Fermi level between about 0.0 and 4.5 eV on HSE06's scale below. No charge past ±4 was tried, nor past ±2 in a cell that differs from the clean one only by an O atom or an added H. r²SCAN relaxed the likeliest forms, and some that were built by rule, with the charge +2, +1 or 0. In each charge that it held, it also relaxed any new form among the lowest two that another learned potential found from those forms and 32 or more distortions. That search had two rounds, whose starts and forms are counted together, repeats included. The second had more and other distortions, and handed up to twice as many forms to r²SCAN. HSE06 relaxed the lowest of them and further starts, with the charge +2 or +1. Each charge's lowest state was then solved again, in every functional, with a free spin and a search for lower electronic states. A charge counts only if it stays at the defect. Its periodic images are removed by this study's own solution of Komsa and Pasquarello's model, with a Gaussian charge and a fitted dipole between layers of calculated permittivity, lined up at the far atoms. As a check, HSE06 relaxed each state again in a cell of twice the area, without that search. A layer's band edges are calculated apart, in the same functional on a k-mesh, and lined up by the potential at its inner atoms. They are the bulk material's, and lack a thin layer's confinement, though a monolayer's are those of the lone sheet. A crystal's have r²SCAN's shift from spin–orbit coupling, which nothing else has, and a glass's lie in the tails of its bands. No energy has vibrations or temperature.", "known_errors": "Against 10 measured levels of dangling bonds at Si and SiC under SiO₂, HSE06 was 0.58 eV off on average (28% of the gap). That failed our check, as it did no better between like cases than predicting no change. On Si its +1/0 levels were on average 0.31 eV too low (28%), and its 0/−1 levels 0.13 eV too high (12%). On SiC those of a C adatom over a second-layer C, which may not be the measured centre, were 2.01 eV too high (62%). Against 46 measured levels of main-group defects in bulk crystals, placed in the middle of such stacks' channels, HSE06 gave a value for 43, and was 0.13 eV off on average (7% of the gap). That missed our marks, but beat predicting no change between like cases. Against 24 measured levels of transition metals placed likewise, HSE06 was 0.18 eV off on average (13% of the gap). That passed our check. Against 9 measured levels in insulators, which are less surely assigned, HSE06 gave a value for 7, and was 0.54 eV off on average (8% of the insulator's calculated gap), mostly too low. That missed our marks, but beat predicting no change between like cases. Against 36 measured valence offsets at insulators, HSE06 was 0.73 eV off on average (36% of their size), mostly too low. That missed our marks, but beat predicting no change between like cases. HSE06's isotropic hyperfine couplings were a median of 22% from 9 measured ones. That missed our marks, but beat predicting no change between like cases. A 4×4 k-mesh moved r²SCAN's formation energies of seven defects by up to 0.03 eV (about 1%) in a stack on Si that is 12 Å wide, and a Si vacancy's by 0.18 eV (about 5%) in one of 11 Å. The search for forms had one round unless the method says two, and it can miss a lower one, above all in a glass. After one round, a harder search put some charge over 0.1 eV lower in r²SCAN in 18 of 70 random defects, by 0.55 eV on average (19% of those formation energies) and up to 1.3. After two, a third round did so in 8 of 50 others, by 0.47 eV on average (23% of those formation energies) and up to 1.0. A state with fewer than two unpaired electrons had our DFT code's light search for lower electronic states, and its standard one lowered none of 180 such states. In 139 defects, VASP's r²SCAN levels on the same structures differed by 0.02 eV on average (0.8% of the first layer's HSE06 gap).", "notes": ["None of the other charges that were tried gave HSE06 a deep level in that range. This cell can't show a shallow level.", "In HSE06 the valence band of amorphous HfO₂ reaches into the gap of amorphous InGa₃Zn₂O₈, to 0.55 eV, so a level or a Fermi level under that lies in that band."], "conventions": "Edges, levels and orbitals count from each functional's own valence edge of amorphous InGa₃Zn₂O₈, where that layer comes nearest to the defect. A formation energy has the Fermi level there, and exchanges atoms with hcp Zn. A solid element has its r²SCAN structure, a dense k-mesh, and no spin unless it's Cr, Mn, Fe, Co or Ni. A hybrid's energy for a metal is a doubtful zero, as the program often warned there of an unstable state, and its search lowered Co and Ni by 0.1 to 0.3 eV an atom. Atoms keep their numbers in the clean stack. The near atoms' places count from the defect's centre, with z across the layers. Each is at its periodic image nearest that, so a bond may cross the cell's edge. An IAO charge is an atom's charge in our DFT code's intrinsic atomic orbitals.", "band_edges_eV": {"HSE06": {"amorphous InGa₃Zn₂O₈": {"valence": 0.0, "conduction": 2.86}, "amorphous HfO₂": {"valence": 0.55, "conduction": 6.1}}, "HISS": {"amorphous InGa₃Zn₂O₈": {"valence": 0.0, "conduction": 3.81}, "amorphous HfO₂": {"valence": 0.58, "conduction": 6.94}}, "TASK": {"amorphous InGa₃Zn₂O₈": {"valence": 0.0, "conduction": 2.71}, "amorphous HfO₂": {"valence": 0.41, "conduction": 5.73}}, "r²SCAN": {"amorphous InGa₃Zn₂O₈": {"valence": 0.0, "conduction": 1.71}, "amorphous HfO₂": {"valence": 0.44, "conduction": 4.88}}}, "lowest held charges as the Fermi level rises through the gap of amorphous InGa₃Zn₂O₈": {"HSE06": ["+2"], "HISS": ["+2"], "TASK": ["+2"], "r²SCAN": ["+2"]}, "charge_states": [{"charge": "+2", "formation_energy_eV": {"HSE06": -6.82, "HISS": -8.04, "r²SCAN": -5.23}, "in_HSE06": {"net_spin_moment_mu_B": 0, "atoms": [{"atom": "Zn261", "bonds_angstrom": {"O113": 2.034, "O257": 2.073, "O85": 2.074, "O227": 2.179, "O117": 2.263}, "iao_charge": 1.5}, {"atom": "In23", "bonds_angstrom": {"O259": 2.089, "O196": 2.22, "O113": 2.241, "O91": 2.245, "O90": 2.286, "O212": 2.357}, "iao_charge": 1.19, "iao_charge_in_the_clean_stack": 1.18}, {"atom": "O114", "bonds_angstrom": {"Ga33": 1.906, "Zn51": 2.022, "Hf161": 2.104}, "bond_angles_degrees": [92.4, 109.0, 126.2], "iao_charge": -0.92, "iao_charge_in_the_clean_stack": -0.94}, {"atom": "Zn60", "bonds_angstrom": {"O72": 1.953, "O82": 1.978, "O259": 1.997, "O213": 2.159}, "bond_angles_degrees": [79.2, 90.9, 102.3, 105.4, 110.2, 157.9], "iao_charge": 1.51, "iao_charge_in_the_clean_stack": 1.51}, {"atom": "O109", "bonds_angstrom": {"Hf171": 2.063, "Hf170": 2.112, "Hf147": 2.192}, "bond_angles_degrees": [100.6, 121.1, 127.6], "iao_charge": -0.83, "iao_charge_in_the_clean_stack": -0.94}, {"atom": "O64", "bonds_angstrom": {"Hf146": 2.073, "Hf173": 2.199, "Hf159": 2.201}, "bond_angles_degrees": [98.2, 100.7, 146.0], "iao_charge": -0.81, "iao_charge_in_the_clean_stack": -0.82}, {"atom": "Hf180", "bonds_angstrom": {"O199": 2.081, "O139": 2.087, "O87": 2.088, "O239": 2.108, "O246": 2.163, "O92": 2.185}, "iao_charge": 1.6, "iao_charge_in_the_clean_stack": 1.6}, {"atom": "O89", "bonds_angstrom": {"Hf172": 1.939, "Hf147": 1.979}, "bond_angles_degrees": [126.2], "iao_charge": -0.75, "iao_charge_in_the_clean_stack": -0.81}], "new_bonds_angstrom": {"Zn60–O213": 2.16, "O64–Hf173": 2.2, "O85–Zn261": 2.07, "O113–Zn261": 2.03, "O117–Zn261": 2.26, "Hf178–O242": 2.09, "O227–Zn261": 2.18, "O257–Zn261": 2.07}, "broken_bonds_angstrom": {"In23–O114": 2.56, "Zn60–O109": 2.6, "O64–Hf180": 2.88, "O89–Hf173": 3.04, "Hf172–O242": 3.31}, "largest_move_of_a_host_atom_angstrom": {"within 5 Å": 1.1, "beyond": 0.65}, "included_correction_for_periodic_images_eV": 0.14, "near_atoms_angstrom": {"Zn261": [0.0, 0.0, 0.0], "O113": [1.59, -1.23, 0.3], "O257": [-1.45, -1.44, -0.34], "O85": [-0.15, 2.06, 0.13], "O227": [0.35, 0.81, -1.99], "O117": [-0.44, -0.7, 2.11], "Zn57": [1.49, 1.89, 1.55], "Zn51": [-0.73, -2.39, -1.84], "O191": [-2.7, 0.93, -1.37], "Zn41": [-2.13, 2.36, -0.07], "Ga21": [0.23, 2.86, -1.54], "Ga12": [1.83, 0.0, -2.69], "Ga11": [-3.12, -0.66, -0.67], "O237": [2.81, 1.68, 0.15], "Hf174": [-2.05, -1.82, 1.85], "Hf178": [1.42, -1.74, 2.47], "O193": [2.38, 0.09, 2.34], "O196": [1.16, -1.73, -2.84], "O212": [3.25, -0.38, -1.63], "In23": [2.47, -2.57, -1.26], "O114": [0.26, -3.75, -0.72], "Hf146": [-1.59, 3.03, 3.16], "O91": [4.22, -2.09, 0.05], "O213": [0.23, 4.72, -1.01], "Hf161": [-0.54, -4.88, 0.86], "Zn60": [2.17, 4.76, -0.06], "O82": [3.3, 3.85, -1.4], "O72": [1.0, 4.95, 1.49], "O259": [2.96, -4.47, -0.55], "Ga33": [0.54, -4.89, -2.22], "O90": [4.36, -2.64, -2.54], "Hf170": [1.93, -4.87, 2.84], "Hf147": [4.48, -3.89, 0.97], "O239": [-0.38, 3.91, 4.74], "O139": [-1.68, -4.56, 4.44], "O89": [-5.31, -3.16, 2.36], "O64": [-3.0, 4.07, 4.28], "Hf173": [-3.08, -5.11, 3.05], "Hf171": [4.73, 3.82, 2.9], "O109": [3.68, 5.33, 1.97], "Hf159": [-4.14, 2.4, 5.16], "Hf172": [5.19, -2.62, 4.15], "O92": [-0.73, -3.6, 6.59], "Hf180": [-1.15, 5.31, 6.11], "O87": [0.77, 5.1, 6.9], "O246": [-3.01, -4.79, 6.75], "O199": [-1.49, 4.06, 7.74]}}, "change of HSE06's formation energy in a cell of twice the area, eV": -0.13}], "charges_tried_and_not_held": {"HSE06": {"+1": "an electron lay in the stack's own empty states, wholly or in part"}, "r²SCAN": {"+1": "an electron lay in the stack's own empty states, wholly or in part", "0": "an electron lay in the stack's own empty states, wholly or in part"}}, "agreement_of_the_functionals": {"formation_energies_of_one_sign": "1 of 1"}, "run_times": ["r²SCAN relaxation in our DFT code (260 atoms): 227 s on 16 vCPUs (AMD EPYC).", "search of the defect's forms with the learned potential PET-MAD, 2 runs (261 atoms): 567 to 584 s each on 16 vCPUs (AMD EPYC).", "r²SCAN single point with a search for lower states in our DFT code (260 atoms): 201 s on 32 vCPUs (AMD EPYC).", "r²SCAN rough single points on the proposed forms in our DFT code, 4 runs (261 atoms): 136 to 266 s each on 16 vCPUs (AMD EPYC 9755, Intel Xeon 6975P-C).", "r²SCAN relaxation in our DFT code, 9 runs (260 to 261 atoms): 14 to 30 s each on one H100.", "relaxations with a learned potential, and not DFT, 2 runs (261 atoms): 10 to 23 s each on one shared H100.", "r²SCAN single point with a search for lower states in our DFT code (261 atoms): 20 s on one H100.", "HSE06 relaxation in our DFT code (260 atoms): 405 s on 32 vCPUs (AMD EPYC).", "HSE06 single point with a search for lower states in our DFT code (260 atoms): 1,134 s on 32 vCPUs (AMD EPYC).", "HSE06 relaxation in our DFT code, 3 runs (261 to 521 atoms): 30 to 80 s each on one H100.", "HSE06 single point with a search for lower states in our DFT code (261 atoms): 68 s on one H100.", "HISS single point with a search for lower states in our DFT code (261 atoms): 117 s on one H100.", "HISS single point with a search for lower states in our DFT code (260 atoms): 1,857 s on 32 vCPUs (Intel Xeon).", "TASK single point with a search for lower states in our DFT code (261 atoms): 26 s on one H100.", "TASK single point with a search for lower states in our DFT code (260 atoms): 219 s on 32 vCPUs (AMD EPYC).", "HSE06 relaxation in our DFT code (520 atoms): 54 s on one H200."]}